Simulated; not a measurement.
{"formula": "CdIn2S4", "space_group": "Fd-3m", "property": "effective masses", "method": {"name": "r²SCAN without spin–orbit coupling or phonons, as the bare bands' conductivity masses, averaged over each edge's carriers at 300 K", "program": "The DFT code and BoltzTraP2 26.3.1", "known_error": "In our tests against HSE06 with spin–orbit coupling, r²SCAN's mean masses were 8% off for the electrons of 12 semiconductors and 13% off for the holes of nine, which were mostly too light."}, "notes": ["The distance to the next band is the least at one k-point, among the states within 0.1 eV of the edge.", "Coordinates of k are in the reciprocal axes of the conventional cell.", "The remaining notes are on the crystal's structure and ground state.", "The gap in r²SCAN is typically 20 to 30% too narrow, by our tests."], "caution": "The crystal's structure or ground state is in some doubt; see the notes after the results.", "structure": {"origin_choice": 2, "cell": {"a": 10.919}, "sites": [["Cd", "8a", 0.125, 0.125, 0.125], ["In", "16d", 0.5, 0.5, 0.5], ["S", "32e", 0.2595, 0.2595, 0.2595]], "relaxed_in": "r²SCAN", "starting_structure": "a measured one from the Crystallography Open Database"}, "values": {"electron_mass_mₑ": 0.15, "electron_density_of_states_mass_mₑ": 0.14, "effective_density_of_conduction_states_at_300_K_per_cm3": 1.4e+18, "conduction_bottom_at": "Γ", "distance_to_the_next_conduction_band_eV": 0.51, "hole_mass_mₑ": 1.5, "hole_density_of_states_mass_mₑ": 8.9, "effective_density_of_valence_states_at_300_K_per_cm3": 6.7e+20, "valence_top_at": "near k = (0.6, 0.6, 0)", "distance_to_the_next_valence_band_eV": 0.0}, "measured": ["The measured electron mass is 0.19 mₑ, a density-of-states mass, from the Seebeck and Hall effects, on a single crystal (Endo and Irie, Le Journal de Physique Colloques, 1975).", "A mass that is measured cold, with few carriers, is for the band's edge, and in a polar crystal is raised by phonons, unless it has been corrected for that. A light band usually flattens away from its edge, so a mean over warm carriers is somewhat heavier.", "Measured: electron mass 0.19 m_e (single crystal, density-of-states mass from Seebeck and Hall measurements).", "Measured: electron mass 0.18 m_e.", "Measured: hole mass 0.3 m_e."], "ground_state": {"method": "r²SCAN", "program": "dft", "energy_above_hull_meV_per_atom": 0, "magnetic_order": "none"}, "notes_on_the_results": {"notes": ["The remaining notes are on the crystal's structure and ground state.", "Learned potentials relaxed some other structures of this formula and put them higher, and DFT didn't calculate them, so one may still be lower."]}, "run_times": {"this_property": ["r²SCAN single point with band energies, 2 runs (14 atoms, 3×3×3 k-mesh): 6 s (bands at 1 k-point) and 7 s (bands at 16 k-points) on 4 vCPUs (AMD EPYC).", "r²SCAN single point with band energies, 5 runs (14 atoms, 3×3×3 k-mesh): from 9 s (bands at 92 k-points) to 16 s (bands at 320 k-points) on 16 vCPUs (AMD EPYC), summing to 60 s.", "BoltzTraP2, band interpolation and Boltzmann transport (14 atoms, 12 bands, 461 irreducible k-points): 14 s on 4 vCPUs (AMD EPYC).", "Together these used 18 vCPU-minutes."]}}